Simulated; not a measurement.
{"formula": "Hf2Ir3Pt3", "space_group": "Pmmm", "property": "electric field gradients and quadrupole couplings", "method": {"name": "r²SCAN", "program": "dft", "known_error": "These runs use's own PAW data, which differ from the ground state's."}, "notes": ["The gradients are for atoms at rest. Vzz is the tensor's principal value of largest size. A coupling is the size of eQVzz/h, for the isotope's tabulated quadrupole moment Q (Stone, IAEA, INDC(NDS)-0833, 2021). A site's number counts its element's sites in the structure's order.", "Spin–orbit coupling is left out, which can move the gradients at and beside Hf, Ir and Pt. In our tests it moved some heavy elements' by next to nothing, and Bi's in Bi₂Se₃ by over half."], "caution": "Some of these results are doubtful; see the notes after them.", "values": {"sites": {"Hf": {"Vzz_1e21_V_per_m2": 2.63, "asymmetry": 0.86, "isotope": "177Hf", "quadrupole_coupling_size_MHz": 214, "highest_NQR_line_MHz": 42.2}, "Ir1": {"Vzz_1e21_V_per_m2": 5.62, "asymmetry": 0.46, "Vzz_axis": "along c", "isotope": "191Ir", "quadrupole_coupling_size_MHz": 111, "highest_NQR_line_MHz": 57.4}, "Ir2": {"Vzz_1e21_V_per_m2": -4.78, "asymmetry": 0.21, "Vzz_axis": "along b", "isotope": "191Ir", "quadrupole_coupling_size_MHz": 94.3, "highest_NQR_line_MHz": 47.5}, "Ir3": {"Vzz_1e21_V_per_m2": 3.64, "asymmetry": 0.22, "Vzz_axis": "along c", "isotope": "191Ir", "quadrupole_coupling_size_MHz": 71.8, "highest_NQR_line_MHz": 36.2}, "Pt1": {"Vzz_1e21_V_per_m2": 6.7, "asymmetry": 0.56}, "Pt2": {"Vzz_1e21_V_per_m2": 3.72, "asymmetry": 0.35}}}, "structure": {"cell": {"a": 3.967, "b": 4.016, "c": 7.845}, "sites": [["Hf", "2q", 0, 0, 0.2465], ["Ir", "1b", 0.5, 0, 0], ["Ir", "1d", 0.5, 0, 0.5], ["Ir", "1e", 0, 0.5, 0], ["Pt", "1g", 0, 0.5, 0.5], ["Pt", "2t", 0.5, 0.5, 0.2482]], "relaxed_in": "r²SCAN", "starting_structure": "a calculated one from the Alexandria database"}, "ground_state": {"method": "r²SCAN", "program": "dft", "energy_above_hull_meV_per_atom": 17, "magnetic_order": "none"}, "notes_on_the_results": {"notes": ["By Löwdin's projections in the DFT code, Ir1's d orbitals hold 7.97 electrons, and dxy + dx²−y² − (dxz + dyz)/2 − dz² is −0.05, with z along the axis of Vzz; Ir2's d orbitals hold 8.03 electrons, and dxy + dx²−y² − (dxz + dyz)/2 − dz² is +0.08, with z along the axis of Vzz; Ir3's d orbitals hold 7.96 electrons, and dxy + dx²−y² − (dxz + dyz)/2 − dz² is −0.07, with z along the axis of Vzz. These counts move charge from anions to cations, so they compare only between sites with like neighbours, and to about 0.03 electron. A positive imbalance makes Vzz more positive, but uneven p orbitals, which aren't counted, often outweigh it.", "The gradient at Pt1 and Pt2 is what is left of large parts that cancel.", "The gradient at Ir1, Ir2 and Ir3 is less sure than the known error says.", "At Hf, Pt1 and Pt2, a coarser mesh of k-points may change the gradient by up to a quarter, or by 0.04 × 10²¹ V/m² where it is small.", "We haven't compared a gradient at Pt1 and Pt2 with measurement, so the known error doesn't cover it.", "Where the asymmetry is near 1, Vzz's sign and axis say little."]}, "run_times": {"this_property": ["r²SCAN single point with electric field gradients (8 atoms, 3,150 k-points): 3.5 min on 4 vCPUs (Intel Xeon).", "r²SCAN single point with electric field gradients on a coarser k-mesh as a check (8 atoms, 1,452 k-points): 94 s on 4 vCPUs (Intel Xeon).", "r²SCAN single point (8 atoms, 700 k-points): 36 s on 4 vCPUs (AMD EPYC).", "Together these used 23 vCPU-minutes."]}}